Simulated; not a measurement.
{"formula": "MgZnTe2", "space_group": "P-4m2", "property": "point defect", "of": {"defect": "Mg vacancy"}, "method": {"name": "HSE06 supercell at one k-point, with the atoms held where r²SCAN+rVV10 left them after a search in PBEsol, and corrected for its size", "program": "VASP 6.6.1, with our DFT code for the band gap and the permittivities, and pydefect 0.10.1 for the correction", "known_error": "This sort of defect wasn't checked systematically, but donors' levels deeper than 0.1 eV were 0.3 eV from measured ones on average, and anion vacancies' 0.5 eV; it binds localised holes less deeply than our study in r²SCAN, by up to 2 eV in the widest gaps."}, "notes": ["Charges from +4 to −2 were calculated, in a supercell of 48 atoms whose images lie 11.7 Å apart. There, at one mean-value k-point, away from Γ, VASP relaxed 31 defect structures with PBEsol, and then, with r²SCAN+rVV10, the best at each charge that the defect held. A relaxation stops, often at its first step in the second functional, once it is predicted to gain under 4 meV more in the first or 8 meV in the second, and that gain is counted. One that runs out of steps may have up to 50 meV left. The size correction (after Kumagai and Oba) uses a static permittivity of 8.6 to 8.8 by axis.", "At a charge of 0 or above, the vacancy's holes can bond the anions around it in many ways. So further starting structures brought those anions together, or moved one towards the empty site. The most promising new structures, if any, were also relaxed in r²SCAN+rVV10, and count where it finds them clearly lower. A still lower one isn't ruled out.", "The remaining notes are on the crystal's structure and ground state.", "The gap in r²SCAN+rVV10 is typically 20 to 30% too narrow, by our tests.", "With spin–orbit coupling a gap in r²SCAN+rVV10 is usually too narrow, so it needn't be nearer the real one than the gap without."], "caution": "Some of these results are doubtful; see the notes after them.", "values": {"host_band_gap_eV": 2.54, "stable_charges": [2, 0, -1, -2], "transition_levels": [{"charges": "+2/0", "above_valence_band_eV": 0.4, "below_conduction_band_eV": 2.15}, {"charges": "0/-1", "above_valence_band_eV": 0.77, "below_conduction_band_eV": 1.78}, {"charges": "-1/-2", "above_valence_band_eV": 0.95, "below_conduction_band_eV": 1.6}]}, "structure": {"cell": {"a": 4.409, "c": 6.319}, "sites": [["Mg", "1a", 0, 0, 0], ["Zn", "1c", 0.5, 0.5, 0.5], ["Te", "2g", 0, 0.5, 0.2651]], "relaxed_in": "r²SCAN+rVV10", "starting_structure": "a calculated one, made by putting other elements into a structure from the Materials Project or the Crystallography Open Database and relaxing it with the learned potential PET-OMat"}, "ground_state": {"method": "r²SCAN+rVV10", "program": "our DFT code", "energy_above_hull_meV_per_atom": 21, "magnetic_order": "none"}, "notes_on_the_results": {"notes": ["VASP then ran HSE06 on seven of the defect's structures and on the perfect cell, with the atoms held. Those are the states that were stable in r²SCAN or might become so, and the hybrid hasn't tested any other charge. The valence-band top is the perfect cell's highest level, moved by r²SCAN's step from its k-point to the true top, and the gap of 2.5 eV is HSE06's by our DFT code. These values leave out spin–orbit coupling, which narrows the ground state's gap by 0.26 eV.", "As the Fermi level rises through the gap, the defect's charge goes from +2 to 0, then −1, then −2. (+2/0) lies 0.40 eV above the valence-band top and 2.15 eV below the conduction-band bottom. It takes more than one electron at once (negative U), and there the charge +1 lies 0.33 eV higher. (0/−1) lies 0.77 eV above the valence-band top and 1.78 eV below the conduction-band bottom. (−1/−2) lies 0.95 eV above the valence-band top and 1.60 eV below the conduction-band bottom.", "Counting from the valence-band top, the study from r²SCAN+rVV10's energies, in the same gap, has (0/−1) unsettled at 0.39 eV; (−1/−2) at 1.12 eV. That study's energy at a charge of −1 isn't plain r²SCAN's, whose self-interaction tends to spread a carrier. The trapped hole's energy is taken from its orbital, as calculated in the same structure without that carrier.", "At a charge of −2, its 4 nearest Te (at first 2.77 Å away) move about 0.2 Å inwards. At a charge of −1, with one unpaired electron and 72% of the atoms' spin on two Te, its 4 nearest Te (at first 2.77 Å away) move about 0.2 Å inwards. At a charge of 0, its 4 nearest Te (at first 2.77 Å away) move by 0.2 to 0.6 Å inwards, and two Te have formed a bond of 2.85 Å. At a charge of +2, one Te atom nearby moves 2.3 Å, into the empty site, and then has 2 Te at 2.81 Å and 1 Mg at 3.14 Å.", "With self-interaction taken out, the study in r²SCAN traps a hole 1.12 eV from the valence-band top, at a charge of −1. Methods can differ by half an eV or more on such a carrier, even on one structure.", "At a charge of +2 it has in effect become Te on Mg's site beside a vacancy of Te. No barrier to that change was calculated, so a plain vacancy may persist, with other levels. Only the nearest neighbours are listed, so longer bonds may be left out.", "The charge −1 is stable by only 0.09 eV, which is within this method's error, so it may not be stable at all. HSE06 often makes so wide a gap too narrow, by a few tenths of an eV or, in the widest, by over 2 eV, so levels may lie further from one edge or both than is given, and one just inside the true gap may be missed.", "The remaining notes are on the crystal's structure and ground state.", "Another structure of this formula, one from Alexandria in space group I-42d, lies 6 meV per atom below the crystal."]}, "run_times": {"this_property": ["Our DFT code, r²SCAN single point, 2 runs (4 atoms): 5 s (72 k-points) and 7 s (294 k-points) on 4 vCPUs (AMD EPYC).", "Our DFT code, r²SCAN single point with band energies, 2 runs (4 atoms, 72 k-points): 5 s (bands at 10 k-points) and 9 s (bands at 63 k-points) on 4 vCPUs (AMD EPYC).", "Our DFT code, HSE06 single point with band energies (4 atoms, 72 k-points, bands at 2 k-points): 29 s on 16 vCPUs (AMD EPYC).", "Our DFT code, r²SCAN single point with band energies (4 atoms, 245 k-points, bands at 4 k-points): 4 s on 4 vCPUs (Intel Xeon 6975P-C).", "Our DFT code, r²SCAN DFPT Γ-point phonons, permittivity and Born charges with their ground state (4 atoms, 108 k-points, 256-point k-mesh for the density and further k-points of its own for the field's response): 42 s on 4 vCPUs (Intel Xeon 6975P-C).", "pydefect, finite-size charge corrections, 46 runs: 2 to 5 s each on 4 vCPUs, summing to 2.1 min.", "Its runs, timed or not, include those on the perfect crystal, and the semilocal search for the defect's structures."]}}